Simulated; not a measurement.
{"formula": "ScMn2BC", "space_group": "Cmcm", "property": "surface energy and work function", "of": {"face": "(0 0 1)", "termination": "half a plane of ScB, with Mn at 1.23 Å beneath it as cut"}, "method": {"name": "r²SCAN on a slab", "program": "dft", "known_error": "In our r²SCAN tests on four faces of Fe and Ni, work functions were 0.25 to 1.0 eV too low, and Fe's mean surface energy matched measurement; other magnets' are untested."}, "notes": ["Those differ slightly, which adds to the error of any difference between the runs, and can by itself fail a check.", "The surface stress is rough: in our test on one face of a metal, it went from 0.8 to 1.9 N/m with the mesh and the thickness.", "The moments are sizes, for each element's outermost atoms, however deep those lie. Each is within a sphere whose radius is about 0.4 of its atom's shortest bond, so a change in that bond at the face changes the value by that alone.", "The cut leaves half of one plane on each side, and a face that ends in a whole plane can have very different values.", "The slab is bare and stoichiometric. A learned potential (PET-OMat) chose its cut and starting positions, from which r²SCAN relaxed it. A reconstruction may have been missed, and no other thickness was tried.", "The remaining notes are on the crystal's structure and ground state.", "r²SCAN can give a metal moments that are too large, or that the real one lacks, and can choose the wrong order."], "caution": "Some of these results are doubtful; see the notes after them.", "structure": {"cell": {"a": 3.287, "b": 10.073, "c": 6.575}, "sites": [["Sc", "4c", 0, 0.4586, 0.25], ["Mn", "8f", 0, 0.1764, 0.0627], ["B", "4c", 0, 0.7373, 0.25], ["C", "4a", 0, 0, 0]], "relaxed_in": "r²SCAN", "starting_structure": "a calculated one from the Alexandria database", "slab": {"atoms": 40, "thickness_A": 13.1, "surface_cell": {"a": 5.3, "b": 6.57, "gamma": 108.1}}}, "values": {"surface_energy_J_per_m2": 2.8, "work_function_eV": 3.14, "tensile_surface_stress_averaged_over_directions_N_per_m": -0.2, "outer_atoms_move_out_from_slab_middle_A": {"Sc": -0.2, "B": -0.4}, "moment_within_spheres_of_topmost_atoms_μB": {"Mn": {"least": 1.87, "greatest": 2.46}}, "their_moment_within_spheres_in_the_crystal_μB": {"Mn": 1.55}}, "ground_state": {"method": "r²SCAN", "program": "dft", "energy_above_hull_meV_per_atom": 43, "magnetic_order": "antiferromagnetic", "kind_of_order_is_decided_in_this_method": false}, "notes_on_the_results": {"notes": ["The slab was started in the crystal's magnetic order, and no other was tried, but the spins of some Mn atoms near a face turned over.", "The cut breaks 30.2 Sc–Mn (2.96 to 3.10 Å), 18.1 Mn–B (2.14 to 2.23 Å), 12.1 Sc–C (2.36 Å), 12.1 Sc–Sc (3.29 to 3.39 Å), 6.0 Mn–Mn (2.46 Å) and 6.0 Sc–B (2.77 Å) bonds per nm², for the two new faces together.", "Another cut of this face gives 2.8 J/m², as the mean of its two sides.", "The remaining notes are on the crystal's structure and ground state.", "The magnetic order is undecided, since the lowest states are too close to rank with confidence."]}, "run_times": {"this_property": ["The learned potential PET-OMat, first guess at the structure, which DFT may not use (10 atoms): 8 s on 4 vCPUs (Intel Xeon).", "The learned potential PET-OMat, screening and relaxations of candidate slabs, 3 runs (at most 96 atoms): from 42 s (1 face) to 3.6 min (14 faces) on 16 vCPUs, summing to 5.7 min.", "r²SCAN relaxation in a fixed cell (50 atoms, 28 k-points, spin-polarised, cell with vacuum, 7 steps): 5.3 min on 16 vCPUs (AMD EPYC).", "r²SCAN single point, 3 runs (spin-polarised): from 66 s (10 atoms, 2,160 k-points) to 4.8 min (50 atoms, 66 k-points, cell with vacuum) on 16 vCPUs, summing to 7.1 min.", "r²SCAN relaxation in a fixed cell, 2 runs (spin-polarised, cell with vacuum): 97 s (20 atoms, 121 k-points, 6 steps) and 3.1 min (70 atoms, 24 k-points, 5 steps) on 16 vCPUs (Intel Xeon).", "r²SCAN single point, 5 runs (spin-polarised): from 92 s (10 atoms, 2,890 k-points) to 5.5 min (40 atoms, 99 k-points, cell with vacuum) on 16 vCPUs (Intel Xeon), summing to 16 min.", "r²SCAN relaxation in a fixed cell (40 atoms, 42 k-points, spin-polarised, cell with vacuum, 6 steps): 75 min on 16 vCPUs (Intel Xeon).", "Together these used 30 vCPU-hours.", "These runs were for 4 cuts of its faces together."]}}